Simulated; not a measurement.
{"formula": "LiMoP2O7", "space_group": "P2_1", "property": "electric field gradients and quadrupole couplings", "method": {"name": "r²SCAN+U (U = 2.7 eV on Mo)", "program": "dft", "known_error": "In our tests on 74 crystals, none a known magnet or with a U, 83 quadrupole couplings lay typically 10% from the measured ones, but small ones can be far off, and in four salts with nearly degenerate d orbitals Fe's Mössbauer splittings were mostly 1.6 to 3 times too large."}, "notes": ["The gradients are for atoms at rest. Vzz is the tensor's principal value of largest size. A coupling is the size of eQVzz/h, for the isotope's tabulated quadrupole moment Q (Stone, IAEA, INDC(NDS)-0833, 2021). A site's number counts its element's sites in the structure's order.", "The gradients are those of the magnetic state, whose order, uneven filling of the orbitals or slight distortion can give a site a gradient or an asymmetry that the structure's symmetry forbids. Where it makes a site's atoms differ, the largest is given. An NQR line leaves out the hyperfine field of that order, which would split it.", "The remaining notes are on the crystal's structure and ground state.", "The gap in r²SCAN+U may be too narrow, but a U on Mo or W can also open a gap in a crystal that is really a metal.", "r²SCAN+U can choose the wrong magnetic order, or give one to a crystal that really has none."], "caution": "Some of these results are doubtful; see the notes after them.", "structure": {"cell": {"a": 4.908, "b": 8.441, "c": 7.082, "beta": 109.04}, "sites": [["Li", "2a", 0.1858, 0, 0.1679], ["Mo", "2a", 0.2105, 0.6446, 0.225], ["P", "2a", 0.2074, 0.9315, 0.5795], ["P", "2a", 0.406, 0.3229, 0.034], ["O", "2a", 0.0582, 0.4617, 0.3636], ["O", "2a", 0.1388, 0.8487, 0.379], ["O", "2a", 0.2099, 0.1784, 0.9943], ["O", "2a", 0.237, 0.4773, 0.0093], ["O", "2a", 0.3808, 0.0811, 0.5831], ["O", "2a", 0.391, 0.826, 0.0883], ["O", "2a", 0.4054, 0.8046, 0.7361]], "relaxed_in": "r²SCAN+U (U = 2.7 eV on Mo)", "starting_structure": "a measured one from the Crystallography Open Database"}, "values": {"sites": {"Li": {"Vzz_1e21_V_per_m2": 0.142, "asymmetry": 0.88, "Vzz_axis": "at 61° to its shortest bond (to O)", "isotope": "7Li", "quadrupole_coupling_size_MHz": 0.137, "highest_NQR_line_MHz": 0.077}, "Mo": {"Vzz_1e21_V_per_m2": 1.82, "asymmetry": 0.79, "isotope": "95Mo", "quadrupole_coupling_size_MHz": 0.968, "highest_NQR_line_MHz": 0.265}, "P1": {"Vzz_1e21_V_per_m2": 6.03, "asymmetry": 0.2}, "P2": {"Vzz_1e21_V_per_m2": 4.82, "asymmetry": 0.2}, "O1": {"Vzz_1e21_V_per_m2": 9.64, "asymmetry": 0.14, "isotope": "17O", "quadrupole_coupling_size_MHz": 5.97, "highest_NQR_line_MHz": 1.78}, "O2": {"Vzz_1e21_V_per_m2": 10.1, "asymmetry": 0.38, "isotope": "17O", "quadrupole_coupling_size_MHz": 6.26, "highest_NQR_line_MHz": 1.83}, "O3": {"Vzz_1e21_V_per_m2": 9.37, "asymmetry": 0.49, "isotope": "17O", "quadrupole_coupling_size_MHz": 5.8, "highest_NQR_line_MHz": 1.67}, "O4": {"Vzz_1e21_V_per_m2": 9.52, "asymmetry": 0.47, "isotope": "17O", "quadrupole_coupling_size_MHz": 5.9, "highest_NQR_line_MHz": 1.7}, "O5": {"Vzz_1e21_V_per_m2": 9.44, "asymmetry": 0.56, "isotope": "17O", "quadrupole_coupling_size_MHz": 5.84, "highest_NQR_line_MHz": 1.66}, "O6": {"Vzz_1e21_V_per_m2": 9.63, "asymmetry": 0.31, "isotope": "17O", "quadrupole_coupling_size_MHz": 5.96, "highest_NQR_line_MHz": 1.76}, "O7": {"Vzz_1e21_V_per_m2": 13.1, "asymmetry": 0.52, "isotope": "17O", "quadrupole_coupling_size_MHz": 8.13, "highest_NQR_line_MHz": 2.33}}}, "ground_state": {"method": "r²SCAN+U", "program": "dft", "energy_above_hull_meV_per_atom": 0, "magnetic_order": "ferromagnetic", "kind_of_order_is_decided_in_this_method": false}, "notes_on_the_results": {"notes": ["Where the asymmetry is near 1, Vzz's sign and axis say little.", "The remaining notes are on the crystal's structure and ground state.", "The magnetic order is undecided, since the lowest states are too close to rank with confidence.", "The gap depends on the order: in r²SCAN+U and on the same k-points, another state, with opposed spins and no net moment, has a gap that is 0.19 eV wider."]}, "run_times": {"this_property": ["r²SCAN+U single point with electric field gradients (22 atoms, 144 k-points, spin-polarised): 39 s on 16 vCPUs (AMD EPYC)."]}}